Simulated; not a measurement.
{"formula": "Cs3GaSn4", "space_group": "Pmmn", "property": "Mössbauer parameters", "of": {"nucleus": "119Sn"}, "method": {"name": "r²SCAN", "program": "dft", "known_error": "In our tests its isomer shifts missed 27 measured ones by 0.12 mm/s on average, and its splittings were typically a quarter off, and too large for tin(II)."}, "notes": ["The parameters are for atoms at rest. Velocities are for the γ ray of 23.87 keV. The splitting has the sign of eQVzz, for the excited level's tabulated quadrupole moment Q of −132 mb (Stone, IAEA, INDC(NDS)-0833, 2021). A site's number counts its element's sites in the structure's order.", "The isomer shift is against CaSnO₃ or SnO₂, from the density at the nucleus by a straight line that is fitted to the measured shifts of 27 sites. How well it ranks similar crystals hasn't been tested.", "Spin–orbit coupling is left out, which can move the gradients at and beside Sn. In our tests it moved some heavy elements' by next to nothing, and Bi's in Bi₂Se₃ by over half."], "values": {"sites": {"Sn1": {"isomer_shift_mm_per_s": 2.35, "quadrupole_splitting_mm_per_s": 0.61, "Vzz_1e21_V_per_m2": -7.01, "asymmetry": 0.57, "Vzz_axis": "towards a neighbouring Ga"}, "Sn2": {"isomer_shift_mm_per_s": 2.34, "quadrupole_splitting_mm_per_s": -0.46, "Vzz_1e21_V_per_m2": 5.39, "asymmetry": 0.38, "Vzz_axis": "towards a neighbouring Sn"}}, "mean_isomer_shift_mm_per_s": 2.35}, "structure": {"origin_choice": 2, "cell": {"a": 7.674, "b": 14.317, "c": 6.22}, "sites": [["Cs", "2a", 0.25, 0.25, 0.0595], ["Cs", "4e", 0.25, 0.015, 0.6632], ["Ga", "2b", 0.25, 0.75, 0.8259], ["Sn", "4e", 0.25, 0.6239, 0.1573], ["Sn", "4f", 0.5511, 0.25, 0.5511]], "relaxed_in": "r²SCAN", "starting_structure": "a calculated one from the Alexandria database"}, "ground_state": {"method": "r²SCAN", "program": "dft", "energy_above_hull_meV_per_atom": 30, "magnetic_order": "none"}, "notes_on_the_results": {"notes": ["At Sn1, a coarser mesh of k-points changes the quadrupole splitting by 0.09 mm/s.", "At Sn2, a coarser mesh of k-points changes the quadrupole splitting by 0.05 mm/s.", "By Löwdin's projections, Sn1's valence shell holds 1.49 s and 2.61 p electrons, of which the p orbital along the axis of Vzz holds 0.91 electrons, and the two across it 0.85 each on average; Sn2's valence shell holds 1.48 s and 2.57 p electrons, of which the p orbital along the axis of Vzz holds 0.82 electrons, and the two across it 0.87 each on average. These counts move charge from anions to cations, so they compare only between sites with like neighbours, and to about 0.03 electron. In our tests an imbalance of under 0.2 electron followed the gradient poorly. In a few test crystals an s electron was worth about +3.6 mm/s of shift, and a p electron −0.4."]}, "run_times": {"this_property": ["r²SCAN single point with electric field gradients, 2 runs (16 atoms): 17 s (280 k-points) and 23 s (144 k-points) on 16 vCPUs.", "r²SCAN single point (16 atoms, 140 k-points): 43 s on 16 vCPUs (Intel Xeon).", "Together these used 22 vCPU-minutes."]}}